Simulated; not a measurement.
{"formula": "CsEr6CI12", "space_group": "R-3", "property": "lattice thermal conductivity", "of": {"temperature_K": 300}, "method": {"name": "the phonons' Boltzmann equation with three-phonon, four-phonon and isotope scattering but none by spins, and wave-like tunnelling between branches, on forces from r²SCAN+rVV10", "program": "Our DFT code, phono3py 4.13 and FourPhonon 1.3, with our own scripts for the force constants", "known_error": "In our test of r²SCAN near 300 K on 44 crystals that are bonded in three dimensions, it lay typically 13% above single crystals' measured values and 50% above polycrystals', and one in ten was off by a factor of 2. None of those was a metal or a magnet, or held hydrogen."}, "notes": ["The conductivity is a mean over directions, for the perfect lattice as it is at 0 K, whether or not that survives to this temperature.", "The forces are those of the antiferromagnetic state that was calculated, at 0 K. Heat that the spins carry is left out, and so is their scattering of phonons. That scattering would lower the lattice's part, above all where the spins are disordered. In our test at 300 K, MnF₂, MnO and MnTe, and NiO and Fe₂O₃ with a U, came out at 0.7 to 1.4 times their measured conductivities, but Cr₂O₃ at 3.4 times.", "The strongest bonds set the cubic forces' share, which says little of a loosely held atom.", "The carriers' medians are weighted by the heat that each mode carries, and that of the free path needn't be the product of the other two. These medians follow whichever modes still carry the heat, so more scattering can raise them.", "Branches are counted from the lowest at each wavevector.", "The phonons' mesh has 441 wavevectors, and a listed mode's share of the heat is that of all its equivalent wavevectors together. The modes nearest Γ also stand for the longer waves that the mesh misses, so their shares, and those of the lowest frequencies, depend on the mesh.", "Tunnelling between branches is in the conductivity, and is left out of the shares of the heat and of the medians.", "The 4f levels of Er, which scatter phonons and hold heat in a real crystal, are left out.", "An element's sites are numbered in the order in which the structure lists them.", "The heat capacity and the diffusivity too are the vibrations' alone.", "Wavevectors q are in the reciprocal axes of the conventional cell.", "Our tests of these vibrations against measurement had no crystal with a partly filled 4f shell in the core.", "The values leave out spin–orbit coupling.", "The remaining notes are on the crystal's structure and ground state.", "Er is calculated as trivalent, with its 4f electrons held in the core, so their moment and levels are left out. Its PAW file is pslibrary's, regenerated with an added f projector that was set by agreement with VASP.", "The ground state's values with spin–orbit coupling are our DFT code's without it, plus the changes that VASP finds in r²SCAN, since our DFT code can't add it with our PAW files that hold 4f electrons in the core.", "r²SCAN+rVV10 can choose the wrong magnetic order, or give one to a crystal that really has none."], "caution": "Some of these results are doubtful; see the notes after them.", "values": {"conductivity_W_per_m_K": 0.53, "conductivity_by_axis_W_per_m_K": {"a": 0.5, "b": 0.5, "c": 0.61}, "isotopically_pure_conductivity_W_per_m_K": 0.53, "conductivity_in_100_nm_grains_W_per_m_K": 0.43, "conductivity_by_axis_within_one_100_nm_grain_W_per_m_K": {"a": 0.39, "b": 0.39, "c": 0.49}, "frequency_below_which_heat_is_carried_in_100_nm_grains_cm-1": {"50%": 24, "90%": 66}, "percent_of_heat_by_the_lowest_three_branches_in_100_nm_grains": 72, "lattice_thermal_diffusivity_mm2_per_s": 0.47, "isochoric_heat_capacity_MJ_per_m3_K": 1.14, "heat_carriers": {"median_free_path_nm": 22, "median_speed_km_per_s": 1.4, "median_lifetime_ps": 14, "percent_of_heat_capacity_that_carries_half_the_heat": 0.66}, "frequency_below_which_heat_is_carried_cm-1": {"50%": 21, "90%": 58}, "percent_of_heat_by_frequency_cm-1": {"0 to 10": 9, "10 to 20": 39, "20 to 30": 28, "30 to 40": 6, "40 to 50": 3, "50 to 60": 5, "60 to 70": 2, "70 to 80": 1, "80 to 90": 1, "90 to 100": 2, "over 100": 4}, "percent_of_heat_by_branch": {"1": 23, "2": 29, "3": 27, "4": 1, "5": 1, "6": 1, "7 to 60": 18}, "modes_that_carry_the_most_heat": [{"branch": 3, "at": "q = (1/7, 0, 0)", "equivalent_wavevectors": 6, "frequency_cm-1": 12, "speed_km_per_s": 2.4, "lifetime_ps": 38, "percent_of_heat": 6.5}, {"branch": 2, "at": "q = (1/7, 0, 0)", "equivalent_wavevectors": 6, "frequency_cm-1": 8, "speed_km_per_s": 1.6, "lifetime_ps": 52, "percent_of_heat": 4.1}, {"branch": 1, "at": "q = (1/7, 0, 0)", "equivalent_wavevectors": 6, "frequency_cm-1": 8, "speed_km_per_s": 1.5, "lifetime_ps": 48, "percent_of_heat": 3.1}, {"branch": 3, "at": "q = (0, 0, 1/3)", "equivalent_wavevectors": 2, "frequency_cm-1": 15, "speed_km_per_s": 2.6, "lifetime_ps": 37, "percent_of_heat": 3.1}, {"branch": 3, "at": "q = (0, 1/7, 1/3)", "equivalent_wavevectors": 6, "frequency_cm-1": 19, "speed_km_per_s": 2.4, "lifetime_ps": 17, "percent_of_heat": 2.9}, {"branch": 2, "at": "q = (1/7, 0, 1/3)", "equivalent_wavevectors": 6, "frequency_cm-1": 11, "speed_km_per_s": 1.5, "lifetime_ps": 41, "percent_of_heat": 2.7}, {"branch": 3, "at": "q = (1/7, 0, 1/3)", "equivalent_wavevectors": 6, "frequency_cm-1": 19, "speed_km_per_s": 2.4, "lifetime_ps": 16, "percent_of_heat": 2.5}, {"branch": 1, "at": "q = (0, 1/7, 1/3)", "equivalent_wavevectors": 6, "frequency_cm-1": 11, "speed_km_per_s": 1.5, "lifetime_ps": 34, "percent_of_heat": 2.0}], "heat_capacity_weighted_anharmonic_linewidth_percent_of_frequency": 2.8, "that_linewidth_without_four_phonon_scattering_percent": 1.5, "cubic_forces_at_classical_thermal_displacements_percent_of_harmonic": 21, "four_phonon_percent_of_heat_carrying_phonons_scattering": 13, "tunnelling_percent_of_conductivity": 15}, "structure": {"cell": {"a": 10.992, "c": 20.319}, "sites": [["Cs", "3a", 0, 0, 0], ["Er", "18f", 0.041, 0.2014, 0.43], ["C", "3b", 0, 0, 0.5], ["I", "18f", 0.0471, 0.241, 0.6707], ["I", "18f", 0.049, 0.2362, 0.1647]], "relaxed_in": "r²SCAN+rVV10", "starting_structure": "a measured one from the Crystallography Open Database"}, "ground_state": {"method": "r²SCAN+rVV10", "program": "our DFT code", "energy_above_hull_meV_per_atom": 3, "magnetic_order_without_4f_moments": "antiferromagnetic"}, "notes_on_the_results": {"notes": ["The force constants were fitted to the forces in 36 randomly displaced supercells, without the long-range forces of Born charges, which couldn't be calculated.", "The conductivity would be 15% higher without four-phonon scattering, and unchanged in the relaxation-time approximation.", "Our own correction for the longest sound waves, which phono3py's mesh samples poorly, gives 12% of the conductivity.", "The grains' walls are taken to scatter every phonon. The conductivity in grains includes 0.08 W/(m K) of tunnelling, which was calculated again with the walls' scattering added to the modes' widths. The values by axis within one grain include tunnelling.", "Tunnelling isn't calculated again for the mean values without four-phonon scattering and with one isotope of each element, but is held at 0.08 W/(m K).", "By the fitted force constants, the lowest optical mode at Γ is 38 cm⁻¹, moving the atoms mostly along c, with 88% of its kinetic energy on Cs; and the lowest mode of the waves that double the cell, at q = (1/2, 0, 1/2), is 23 cm⁻¹, with 56% of its kinetic energy on I (28% on I2 and 28% on I1) and 44% on Er. Under 40 cm⁻¹ the fit can be off by tens of cm⁻¹, and can hide a weak instability. A mode can be low because its atoms are heavy, so these shares needn't show which atom is held most loosely.", "A separate calculation of its harmonic spectrum, by frozen waves, found no imaginary mode at its own wavevectors.", "The remaining notes are on the crystal's structure and ground state.", "Where a spin is spread over several atoms, as here, the gap in r²SCAN+rVV10 was typically about half of HSE06's in our tests."]}, "run_times": {"this_property": ["Drawing of randomly displaced supercells: 2 s on 4 vCPUs (AMD EPYC).", "Our DFT code, r²SCAN+rVV10 single point, 38 runs (spin-polarised): from 75 s (120 atoms, 2 k-points) to 15 min (200 atoms, 2 k-points) on 16 vCPUs, summing to 3.3 h.", "Our DFT code, r²SCAN+rVV10 single point, 2 runs (200 atoms, 4 k-points, spin-polarised): 6.5 to 8.1 min each on 32 vCPUs (Intel Xeon).", "Our DFT code, PBEsol single point, 2 runs (40 atoms, spin-polarised): 64 s (16 k-points) and 1.8 min (32 k-points) on 16 vCPUs (Intel Xeon).", "Our DFT code, PBEsol relaxation (40 atoms, 16 k-points, spin-polarised, 9 steps): 7.6 min on 16 vCPUs (Intel Xeon).", "Our DFT code, PBEsol single point with band energies, 2 runs (40 atoms, 32 k-points, spin-polarised): 5.0 min (bands at 34 k-points) and 6.9 min (bands at 45 k-points) on 16 vCPUs (Intel Xeon).", "Our DFT code, PBEsol DFPT permittivity and Born charges with their ground state (40 atoms, 32 k-points, 144-point k-mesh for the field's response in a reduced basis, spin-polarised): 68 min on 32 vCPUs (Intel Xeon).", "Our DFT code, PBEsol DFPT permittivity and Born charges with their ground state, out of memory (40 atoms, 196 k-points, spin-polarised): 3.9 min on 32 vCPUs (Intel Xeon).", "phono3py and FourPhonon, phonon Boltzmann transport with three-phonon scattering and randomly sampled four-phonon processes, after a fit of force constants to given forces (20 atoms, 441 three-phonon q-points): 5.2 min on 16 vCPUs (AMD EPYC).", "Together these used 107 vCPU-hours."]}}